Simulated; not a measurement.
{"formula": "Mo5Cr3", "space_group": "Cmmm", "property": "magnetic ordering temperature, exchange couplings and magnons", "method": {"name": "r²SCAN linear response, with a classical Monte Carlo", "program": "The DFT code and UppASD 6.0.2"}, "notes": ["The spins are turned slightly, with all the electrons free to relax, and the energy is mapped on E = −Σ J e·e over pairs of unit vectors, so a positive J favours parallel spins.", "The Curie–Weiss temperature is much rougher than an ordering temperature, and can have the wrong sign where couplings compete.", "A coupling's neighbours are the number of such pairs that an atom of its first site has, on average.", "An element's sites are numbered as they come in the structure.", "The remaining notes are on the crystal's structure and ground state.", "r²SCAN puts the magnetic metals Cr, Fe and Co too low in energy beside many of their compounds, so one that has been made can seem unstable, most of all where that element is among its competing phases.", "r²SCAN can give a metal moments that are too large, or that the real one lacks, and can choose the wrong order."], "caution": "Some of these results are doubtful; see the notes after them.", "values": {"curie_temperature_K": 557, "mean_field_temperature_K": 605, "curie_weiss_temperature_K": 605, "model_keeps_the_order": true, "magnon_bandwidth_meV": 432, "mean_spins_by_hirshfeld_partitioning_μB": {"Cr1": 0.94, "Cr2": 0.96}, "chief_couplings": [{"pair": "Cr1–Cr2", "distance_Å": 3.03, "neighbours": 4, "J_meV": 13.9}, {"pair": "Cr1–Cr2", "distance_Å": 4.33, "neighbours": 8, "J_meV": 2.1}, {"pair": "Cr2–Cr2", "distance_Å": 3.06, "neighbours": 2, "J_meV": 13.2}, {"pair": "Cr2–Cr2", "distance_Å": 4.31, "neighbours": 2, "J_meV": 2.2}, {"pair": "Cr2–Cr2", "distance_Å": 4.37, "neighbours": 1, "J_meV": 2.3}, {"pair": "Cr2–Cr2", "distance_Å": 5.29, "neighbours": 8, "J_meV": 5.0}, {"pair": "Cr1–Cr1", "distance_Å": 5.29, "neighbours": 4, "J_meV": 5.3}]}, "structure": {"cell": {"a": 6.113, "b": 8.643, "c": 4.314}, "sites": [["Mo", "2a", 0, 0, 0], ["Mo", "4e", 0.25, 0.25, 0], ["Mo", "4h", 0.2545, 0, 0.5], ["Cr", "2b", 0.5, 0, 0], ["Cr", "4j", 0, 0.253, 0.5]], "relaxed_in": "r²SCAN", "starting_structure": "a calculated one from the Alexandria database"}, "ground_state": {"method": "r²SCAN", "program": "dft", "energy_above_hull_meV_per_atom": 157, "magnetic_order": "ferrimagnetic"}, "notes_on_the_results": {"notes": ["In this calculation it is a metal. The moments on Mo1 (0.17 μB), Mo2 (0.56 μB) and Mo3 (0.56 μB) count as induced, and not as spins. Induced moments are by Hirshfeld's partitioning. The spins of Cr1 and Cr2 are given the atoms' own moments, by Hirshfeld's partitioning, since the DFT code's figure for the moment that turns with each is much smaller, or of the other sign. The magnons depend on that choice, and are rough.", "All of one atom's couplings add up to: Cr1 +152, Cr2 +159 meV. The model fades them out between 12 and 24 Å, and each sum is of the faded ones, though the chief couplings are given whole. Couplings that aren't listed change these sums markedly.", "In the model this order is stable against every small turn, so no spiral, canting or other order lies lower.", "Moments this small change their size as they turn, which the model leaves out, so the temperatures may be wrong by a factor of two or more.", "The magnons are from linear spin-wave theory without anisotropy, and the stiffness D of ħω = Dq² is 9130 meV Å². That is an exchange stiffness A of 25 pJ/m. The stiffness is for the crystal's own net moment, which is 0.27 times the sum of the model's spins. With the two so far apart, neither stiffness is given as a value. The higher magnons would be broadened by the electrons' spin flips. The model holds these small moments at a fixed size, so its magnons may be far off.", "The response is on a k-mesh of 1,000 points, with a smearing of 0.1 eV.", "A metal's distant couplings converge slowly. In our test on 142 metals of up to 16 atoms, by the force theorem, a k-mesh 1.5 times as fine, with the couplings faded out by 36 Å, changed the mean-field temperature by a median 1%. It changed those stiffnesses and magnon speeds that we would give as values by a median 3%, and one in ten by over 14%, and it reversed the order's stability against small turns in 9 of the metals."]}, "run_times": {"this_property": ["r²SCAN single point (8 atoms, 175 k-points, spin-polarised, light settings): 8 s on 4 vCPUs (Intel Xeon).", "r²SCAN single point with exchange couplings (8 atoms, 1,000 k-points, spin-polarised): 16 min on 8 vCPUs (Intel Xeon).", "UppASD, classical Heisenberg Monte Carlo temperature scan with the model's ground state and spin waves (3 spins and 2,264 couplings per cell, supercells of some thousands of spins): 5.7 min on 4 vCPUs (Intel Xeon).", "Together these used 2.5 vCPU-hours."]}}